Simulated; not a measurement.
{"formula": "ScCu2Si2", "space_group": "I4/mmm", "property": "surface energy and work function", "of": {"face": "(0 0 1)", "termination": "half a plane of Sc, with Si at 1.14 Å beneath it as cut"}, "method": {"name": "r²SCAN on a slab", "program": "dft", "known_error": "In our r²SCAN tests, work functions were 0.2 eV too low on average and up to 0.7 (37 faces of 16 crystals), and five elements' mean surface energies within 21% of measurement; compounds' are untested."}, "notes": ["The surface stress is rough: in our test on one face of a metal, it went from 0.8 to 1.9 N/m with the mesh and the thickness.", "The cut leaves half of one plane on each side, and a face that ends in a whole plane can have very different values.", "The cut breaks 27.7 Sc–Cu (3.14 Å), 27.7 Sc–Si (2.92 Å) and 6.9 Si–Si (2.28 Å) bonds per nm², for the two new faces together.", "The slab is bare and stoichiometric. A learned potential (PET-OMat) chose its cut and starting positions, from which r²SCAN relaxed it. A reconstruction may have been missed, and no other thickness was tried."], "values": {"surface_energy_J_per_m2": 1.88, "work_function_eV": 3.79, "tensile_surface_stress_averaged_over_directions_N_per_m": 1.3, "outer_atoms_move_out_from_slab_middle_A": {"Sc": -0.42}}, "structure": {"cell": {"a": 3.803, "c": 10.018}, "sites": [["Sc", "2a", 0, 0, 0], ["Cu", "4d", 0, 0.5, 0.25], ["Si", "4e", 0, 0, 0.3864]], "relaxed_in": "r²SCAN", "starting_structure": "a calculated one from the Materials Project", "slab": {"atoms": 30, "thickness_A": 15.0, "surface_cell": {"a": 3.8, "b": 7.61, "gamma": 90.0}}}, "ground_state": {"method": "r²SCAN", "program": "dft", "energy_above_hull_meV_per_atom": 0, "magnetic_order": "none"}, "notes_on_the_results": {"notes": ["Another cut of this face gives 1.99 J/m², as the mean of its two sides."]}, "run_times": {"this_property": ["The learned potential PET-OMat, first guess at the structure, which DFT may not use (5 atoms): 8 s on 4 vCPUs (AMD EPYC).", "The learned potential PET-OMat, screening and relaxations of candidate slabs, 3 runs (at most 112 atoms): from 29 s (1 face) to 2.9 min (12 faces) on 16 vCPUs, summing to 4.0 min.", "r²SCAN relaxation in a fixed cell, 5 runs (cell with vacuum): from 11 s (15 atoms, 100 k-points, 4 steps) to 65 s (40 atoms, 40 k-points, 5 steps) on 16 vCPUs (AMD EPYC), summing to 3.2 min.", "r²SCAN single point, 6 runs: from 27 s (10 atoms, 1,710 k-points) to 57 s (20 atoms, 225 k-points, cell with vacuum) on 16 vCPUs (AMD EPYC), summing to 4.4 min.", "r²SCAN single point, 4 runs: from 31 s (15 atoms, 225 k-points, cell with vacuum) to 90 s (5 atoms, 2,730 k-points) on 4 vCPUs (AMD EPYC), summing to 4.1 min.", "Together these used 3.4 vCPU-hours.", "These runs were for 5 cuts of its faces together."]}}